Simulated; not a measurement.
{"formula": "KZnRuCl6", "space_group": "P312", "property": "refractive index and optical absorption", "method": {"name": "r²SCAN+rVV10 by independent particles, moved to HSE06's gap, without excitons, local fields, phonons or spin–orbit coupling", "program": "dft", "known_error": "We have no test on magnets, and in our tests on 54 other crystals with direct gaps over 1.2 eV, it missed the refractive index measured below the gap by 3% on average."}, "notes": ["The onsets share the error of HSE06's gap. In our one test on a magnet of a 4d or 5d metal HSE06's gap was about 2 eV wider than the measured one, and in 44 magnetic insulators of 3d metals it missed by 0.7 eV on average.", "The remaining notes are on the crystal's structure and ground state.", "Without a U, the gap in r²SCAN+rVV10 of a compound with moments on an open d shell can be several times too narrow.", "r²SCAN+rVV10 can choose the wrong magnetic order, or give one to a crystal that really has none."], "caution": "Some of these results are doubtful; see the notes after them.", "values": {"refractive_index_at_long_wavelengths": 1.87, "electronic_permittivity": 3.49, "refractive_index_at_589_nm": 2.16, "refractive_index_at_589_nm_by_polarisation": {"across c": 2.27, "along c": 1.9}, "birefringence_at_long_wavelengths": 0.084, "birefringence_at_589_nm": 0.402, "abbe_number": null, "onset_of_direct_absorption_at_1_per_μm_eV": 2.07, "onset_above_band_gap_eV": 0.03, "onset_of_direct_absorption_at_10_per_μm_eV": 2.29, "direct_absorption_at_589_nm_per_μm": 2.3, "efficiency_of_an_ideal_solar_cell_0.5_μm_thick_by_direct_absorption_percent": 11.9}, "structure": {"cell": {"a": 6.239, "c": 6.826}, "sites": [["K", "1a", 0, 0, 0], ["Zn", "1d", "1/3", "2/3", 0.5], ["Ru", "1f", "2/3", "1/3", 0.5], ["Cl", "6l", 0.3727, 0.0103, 0.2999]], "relaxed_in": "r²SCAN+rVV10", "starting_structure": "a calculated one from the Alexandria database"}, "ground_state": {"method": "r²SCAN+rVV10", "program": "dft", "energy_above_hull_meV_per_atom": 31, "magnetic_order": "ferromagnetic", "kind_of_order_is_decided_in_this_method": false}, "notes_on_the_results": {"notes": ["Every transition is moved up by 1.48 eV, which makes the least direct gap 2.04 eV, as in HSE06. That is also its band gap. The calculated cell, of 18 atoms, is nearly 2 copies of a smaller one, whose bands it folds together, so the least direct gap here may be an indirect gap of that smaller cell.", "The transition across r²SCAN+rVV10's least direct gap is forbidden or nearly so: its Kane energy 2|p|²/m is under 0.01 eV. No transition at that point up to 3.0 eV higher has a mean Kane energy of 1 eV.", "Some polarisation reaches 1 per μm at 2.05 eV, and at 2.14 eV all of them do, a spread of 0.09 eV. By axis, it is first reached at 2.06 eV across c and 2.14 eV along c.", "Up to 9 eV, the mean ε₂, smoothed by 0.1 eV, has 6 peaks, of which the lowest in energy and the most prominent are 1.2 at 2.3 eV, 1.2 at 4.7 eV, 3.9 at 6.3 eV and 3.8 at 7.3 eV.", "Light of 589 nm lies above the direct gap, so the index there is the real part of a complex one, which we haven't tested and which can change fast with the wavelength. The mean index doesn't rise from 656 nm to 486, where it is 1.98 and 1.74, so it has no Abbe number.", "Sunlight (AM1.5G) offers 13.8 mA/cm² above the band gap of 2.04 eV, of which a film 500 nm thick on a mirror, with no reflection at its front, absorbs 7.5. With only the radiative loss of a perfect absorber with that gap, a film's efficiency would be 11.9%. That is as uncertain as the absorption near the edge.", "The shift exceeds the gap that it corrects, so the strength of the absorption near the edge is uncertain. Where that absorption is strong, the index is uncertain too, even at long wavelengths. In a magnet one shift for all transitions is crude, and those within an ion's own shell, which colour many such crystals, are missing. Its magnetic order, with its orbitals, has less symmetry than the given structure, and so adds to any difference between polarisations. Domains, or warmth, would average that part out.", "The order of its spins splits polarisations that the given structure makes alike, so the spread of the onsets is unsure, and the birefringence may owe something to that order.", "The remaining notes are on the crystal's structure and ground state.", "A distortion to a lower symmetry shifts atoms by up to 0.09 Å, which is averaged out in the structure that is given.", "The ground state leaves out spin–orbit coupling, which is strong on Ru, and can change or remove the moments, and with them the order and any gap."]}, "run_times": {"this_property": ["HSE06 single point with band energies (18 atoms, 24 k-points, bands at 3 k-points, spin-polarised): 1.9 min on 16 vCPUs (Intel Xeon).", "r²SCAN+rVV10 single point with independent-particle optics (18 atoms, 96 k-points, 174 bands, k·p interpolation between the k-points, spin-polarised): 3.8 min on 16 vCPUs (Intel Xeon).", "r²SCAN+rVV10 single point with independent-particle optics (18 atoms, 96 k-points, 1 k-point for the optics, 38 empty bands, spin-polarised): 2.7 min on 16 vCPUs (Intel Xeon).", "Together these used 2.2 vCPU-hours."]}}